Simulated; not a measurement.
{"molecule": "BMe2(NMe3)", "what": "The cross section and rate for the ionisation of dimethyl(trimethylamine)boron by electrons, with its polarisability, in the gas", "formula": "C5H15BN", "ligands": {"Me": "methyl", "NMe3": "trimethylamine"}, "about": "Each species is calculated as one molecule in vacuum, in its lowest form found. Molecules are chosen to fill series, and some have never been made.", "series": ["The ions of MMe2(NMe3), in the gas", "The ions of B(NMe3)X2, in the gas", "The ions of BMe2L (L neutral), in the gas", "The ions of BMeₙ(NMe3), in the gas"], "method": {"structure": "The lowest form found of the neutral, a doublet, from starts that the learned potential OrbMol-v2 proposed. It was relaxed in ωB97X-D3(BJ), in PySCF.", "cross_section": "The binary-encounter-Bethe (BEB) model of Kim and Rudd (Phys. Rev. A 50, 3954), a formula with no fitted constant, on the binding and kinetic energies of Hartree–Fock orbitals from PySCF 2.15.1. Those are in def2-TZVP. The level with the largest share (100%) of the orbital that ωB97X-D3(BJ)'s ion lacks is moved to ωB97M-V's vertical ionisation energy, as is any that lies above that, and the others keep Hartree–Fock's energies, which are often too deep. The rates depend strongly on those levels, so they're rougher than the peak. It's the total over all the ions that a collision gives, but leaves out excitation followed by autoionisation. Orbitals of like energies are listed together.", "on_G₀W₀'s_levels": "The same sum, on ωB97X-D3(BJ)'s orbitals in that basis, with their binding energies from PySCF's G₀W₀ (density-fitted, by analytic continuation), and with no level moved. Each estimates a band of the photoelectron spectrum, without spin–orbit coupling, though beyond about 20 eV a real band often breaks up into satellites. Levels that DFT puts deeper than 40 eV only keep DFT's energies, and are marked so. A level's make-up is Löwdin's, in the free atoms' orbitals. Each spin has levels of its own, which only roughly stand for the ion's multiplets.", "dipole_and_polarisability": "ωB97M-V without its VV10 term, in PySCF, with all electrons in x2c-TZVPPall and diffuse functions. The polarisability is the electronic part alone, from the dipole in small static fields."}, "checks_against_measurements": ["On 13 measured peak cross sections of main-group molecules (etchants, CO2 and halides of Si, Ga, Ge and Sn), BEB on Hartree–Fock's levels is off by a mean of 1.54 Å² (20.6%), and it misses the limits that were set beforehand (20% in values, 50% in their differences, and 85% of those with the right sign). Its mean signed error is -9.8%, and its largest is 3.71 Å². Its differences between related molecules are 38% off, and 10 of the 11 that are clearly not zero have the right sign. On those 13, BEB on G₀W₀'s levels is off by 22.7%, and misses the limits too. On 7 more (alcohols, oxides of nitrogen and C2H2), which are too few to judge, the two are off by 12.5% and 20.6%, or 16.1% and 19.5% with a rough value for SiMe4.", "The rates, and the cross sections away from the peak, aren't checked.", "On 240 measured photoelectron bands up to 20 eV, of 50 small closed-shell molecules with no metal (matched in order), G₀W₀ is off by a mean of 0.24 eV (1.6%) and at most 1.0 eV, which passes the limit of 3% that was set beforehand. On 58 measured first bands of closed shells, many with heavy atoms, G₀W₀ is off by a mean of 0.15 eV (1.3%) and at most 0.5 eV, which passes the limit of 3% that was set beforehand. Radicals' aren't checked.", "On 16 measured polarisabilities (of hydrides, halides, three metallocenes and OsO4), ωB97M-V is off by a mean of 0.31 Å³ (3.6%), which passes the limit of 6% that was set beforehand, as do its trends. It had no case like this one, so this counts as unchecked."], "vertical_ionisation_energy_eV": {"ωB97M-V": 4.96, "PBE0-D3(BJ)": 5.16, "r²SCAN-D4": 5.25, "B2GP-PLYP-D3(BJ)": 5.03, "CCSD(T)": 5.1}, "Hartree–Fock_orbitals_[binding_eV,kinetic_eV,electrons]": [[5.9, 23.6, 1, "moved to the ionisation energy"], [11.0, 32.6, 2], [11.9, 37.8, 2], [13.2, 27.0, 3], [13.4, 26.3, 1], [13.7, 25.4, 1], [14.1, 26.7, 3], [14.6, 34.7, 4], [15.0, 29.7, 3], [15.8, 28.5, 3], [16.1, 26.8, 2], [18.1, 31.3, 4], [19.5, 29.9, 2], [23.4, 38.1, 2], [23.9, 33.7, 2], [25.1, 32.1, 2], [26.8, 36.7, 4], [35.0, 46.5, 2], [204.9, 296.7, 2], [305.5, 435.9, 10], [425.5, 602.0, 2]], "BEB_cross_section_Å²": {"8 eV": 1.24, "10 eV": 1.83, "12 eV": 2.36, "15 eV": 3.77, "20 eV": 7.69, "30 eV": 13.6, "50 eV": 18.5, "70 eV": 19.4, "100 eV": 18.7, "200 eV": 14.6, "500 eV": 8.48, "1000 eV": 5.12}, "its_peak": {"eV": 71, "Å²": 19.4}, "BEB_rate_coefficient_for_Maxwellian_electrons_m³_per_s": {"kT = 2 eV": {"value": 2.8e-15, "with_the_methods'_highest_and_lowest_ionisation_energies": [2.2e-15, 2.8e-15]}, "kT = 3 eV": {"value": 9.7e-15, "with_the_methods'_highest_and_lowest_ionisation_energies": [8.4e-15, 9.7e-15]}, "kT = 5 eV": {"value": 3.7e-14, "with_the_methods'_highest_and_lowest_ionisation_energies": [3.4e-14, 3.7e-14]}, "kT = 10 eV": {"value": 1.5e-13, "with_the_methods'_highest_and_lowest_ionisation_energies": [1.4e-13, 1.5e-13]}}, "on_G₀W₀'s_levels": {"G₀W₀_levels_[binding_eV,kinetic_eV,electrons,make-up]": [[5.2, 23.9, 1, "68% B 2p"], [10.2, 33.2, 2, "62% C 2p, 21% B 2p"], [11.0, 38.6, 2, "42% C 2p, 26% N 2p"], [12.4, 27.7, 3, "58% C 2p, 39% H 1s"], [12.7, 27.0, 1, "57% C 2p, 40% H 1s"], [13.1, 25.8, 2, "56% C 2p, 36% H 1s"], [13.3, 28.1, 2, "52% C 2p, 34% H 1s"], [13.8, 35.0, 4, "51% C 2p, 30% H 1s"], [14.1, 30.3, 3, "56% C 2p, 35% H 1s"], [14.3, 30.8, 1, "53% C 2p, 23% H 1s"], [15.1, 27.8, 4, "60% C 2p, 34% H 1s"], [16.9, 32.4, 4, "48% C 2p, 22% H 1s"], [17.8, 30.1, 2, "40% C 2p, 28% N 2p"], [21.0, 34.5, 2, "49% C 2s, 36% H 1s"], [21.0, 39.0, 2, "36% H 1s, 27% C 2s"], [21.8, 32.7, 2, "46% C 2s, 32% H 1s"], [23.8, 37.7, 4, "46% C 2s, 29% H 1s"], [30.0, 47.3, 2, "44% N 2s, 23% C 2s"], [184.6, 296.3, 2, "99% B 1s", "DFT's"], [279.6, 435.5, 10, "99% C 1s", "DFT's"], [394.4, 601.5, 2, "100% N 1s", "DFT's"]], "BEB_cross_section_Å²": {"8 eV": 1.02, "10 eV": 1.57, "12 eV": 2.3, "15 eV": 4.29, "20 eV": 8.88, "30 eV": 15.5, "50 eV": 20.6, "70 eV": 21.4, "100 eV": 20.5, "200 eV": 16.0, "500 eV": 9.2, "1000 eV": 5.54}, "its_peak": {"eV": 69, "Å²": 21.4}, "BEB_rate_coefficient_for_Maxwellian_electrons_m³_per_s": {"kT = 2 eV": 2.4e-15, "kT = 3 eV": 9.4e-15, "kT = 5 eV": 3.9e-14, "kT = 10 eV": 1.7e-13}, "agreement": "Its first level, at 5.21 eV, is 5% above ωB97M-V's vertical ionisation energy. Its peak is 11% above that on Hartree–Fock's levels, and its rate at kT = 3 eV is 3% below theirs."}, "in_ωB97M-V": {"dipole_moment_D": 4.81, "mean_polarisability_Å³": 15.2}, "atoms_in_ωB97X-D3(BJ)_Å": "B 0.000 0.000 0.000; C -0.824 -1.080 0.849; H -1.230 -1.918 0.241; H -1.707 -0.580 1.281; H -0.292 -1.537 1.701; C -0.797 0.827 -1.117; H -1.743 1.181 -0.676; H -0.288 1.726 -1.505; H -1.093 0.223 -2.004; C 2.182 0.436 -1.292; N 1.424 -0.622 -0.585; C 1.161 -1.740 -1.525; C 2.255 -1.117 0.536; H 3.169 0.053 -1.598; H 1.621 0.755 -2.177; H 2.293 1.291 -0.614; H 2.105 -2.133 -1.935; H 0.526 -1.375 -2.343; H 0.631 -2.538 -0.991; H 2.407 -0.291 1.243; H 3.222 -1.486 0.156; H 1.727 -1.928 1.048", "run_times": ["ωB97X-D3(BJ) relaxations of a neutral species, with its vibrations, and its single points in four functionals and with spin–orbit coupling, and its ions at that structure, its Hartree–Fock orbitals and its dipole in small fields, in PySCF (22 atoms): 697 s on 8 vCPUs (AMD EPYC).", "ωB97X-D3(BJ) single points of a neutral and its cation, with the neutral's Hartree–Fock orbitals and G0W0 levels, in PySCF (22 atoms): 171 s on 8 vCPUs (AMD EPYC)."]}